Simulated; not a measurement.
{"formula": "AuGaBr5", "space_group": "C2/c", "property": "Mössbauer parameters", "of": {"nucleus": "197Au"}, "method": {"name": "r²SCAN+rVV10", "program": "dft", "known_error": "Those of linear gold(I) were 11 to 38% too small, and those of square-planar gold(III) up to 1.9 mm/s off, most of all where the measured one is near zero."}, "notes": ["Spin–orbit coupling is left out, which can move the gradients at and beside Au. In our tests it moved some heavy elements' by next to nothing, and Bi's in Bi₂Se₃ by over half.", "Where the asymmetry is near 1, the signs and Vzz's axis say little."], "caution": "The crystal's structure or ground state is in some doubt; see the notes after the results.", "structure": {"cell": {"a": 9.412, "b": 10.575, "c": 10.431, "beta": 122.96}, "sites": [["Au", "4a", 0, 0, 0], ["Ga", "4e", 0, 0.4395, 0.25], ["Br", "4e", 0, 0.9636, 0.25], ["Br", "8f", -0.0338, 0.3276, 0.0489], ["Br", "8f", 0.2181, 0.398, 0.8502]], "relaxed_in": "r²SCAN+rVV10", "starting_structure": "a calculated one from the Alexandria database"}, "values": {"sites": {"Au": {"isomer_shift_mm_per_s": null, "quadrupole_splitting_mm_per_s": 1.51, "Vzz_1e21_V_per_m2": 12.4, "asymmetry": 0.97}}}, "ground_state": {"method": "r²SCAN+rVV10", "program": "dft", "energy_above_hull_meV_per_atom": 47, "magnetic_order": "none"}, "notes_on_the_results": {"notes": ["The parameters are for atoms at rest. Velocities are for the γ ray of 77.3 keV. The splitting has the sign of eQVzz, for the ground level's tabulated quadrupole moment Q of +547 mb (Stone, IAEA, INDC(NDS)-0833, 2021).", "At Au the isomer shift comes out as −1.28 mm/s.", "At Au the asymmetry is so near 1 that the quadrupole splitting and Vzz have no sign.", "By Löwdin's projections in the DFT code, Au's d orbitals hold 9.54 electrons, and dxy + dx²−y² − (dxz + dyz)/2 − dz² is +0.20, with z along the axis of Vzz. These counts move charge from anions to cations, so they compare only between sites with like neighbours, and to about 0.03 electron. A positive imbalance makes Vzz more positive, but uneven p orbitals, which aren't counted, often outweigh it.", "The isomer shift is against a source in Pt, from the density at the nucleus by a straight line that is fitted to the measured shifts of 12 sites. It misses those by nearly a fifth of their range, so the shift isn't given as a value.", "The remaining notes are on the crystal's structure and ground state.", "The crystal's relaxation moved far from the starting structure.", "The ground state's bands, in r²SCAN+rVV10, touch or overlap only slightly, and that functional can close a real gap."]}, "run_times": {"this_property": ["r²SCAN+rVV10 single point with electric field gradients (14 atoms, 432 k-points): 83 s on 4 vCPUs (Intel Xeon).", "r²SCAN+rVV10 single point with electric field gradients on a coarser k-mesh as a check (14 atoms, 245 k-points): 87 s on 4 vCPUs (Intel Xeon).", "r²SCAN+rVV10 single point (14 atoms, 245 k-points): 25 s on 16 vCPUs (Intel Xeon).", "Together these used 18 vCPU-minutes."]}}